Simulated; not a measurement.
{"formula": "CdGaWO5", "space_group": "C2/c", "property": "magnetic ordering temperature, exchange couplings and magnons", "method": {"name": "r²SCAN+U (U = 3 eV on W) fit to collinear orders' energies, with a classical Monte Carlo", "program": "The DFT code and UppASD 6.0.2", "known_error": "On oxides and fluorides with a U it was mostly too low, and came within a quarter of the measured ordering temperature for 7 of 9 in our first test but only 1 of 11 in a second, where it gave 0.1 to 2 times the measured one, and it was far too high for a ferromagnetic iodide."}, "notes": ["The couplings are from the energies of collinear orders, with the relaxed crystal held. 16 runs were made, in cells of up to 32 atoms. The k-meshes have 24 to 45 points.", "The Curie–Weiss temperature is much rougher than an ordering temperature, and can have the wrong sign where couplings compete.", "A coupling's neighbours are the number of such pairs that an atom of its first site has, on average.", "With the same couplings, quantum spins S would have mean-field and Curie–Weiss temperatures (S + 1)/S times as large as these classical ones.", "With a U the couplings and magnons may still be too strong. Classical spins order too low, which can hide that in the temperature.", "The values leave out spin–orbit coupling.", "The remaining notes are on the crystal's structure and ground state.", "The gap in r²SCAN+U may be too narrow, but a U on Mo or W can also open a gap in a crystal that is really a metal.", "The magnetic orders were compared without spin–orbit coupling, which is strong on W, and can change which is lowest.", "r²SCAN+U can choose the wrong magnetic order, or give one to a crystal that really has none.", "A U can give moments to a compound with one d electron that really has none, as it does the metal SrVO₃, and VO₂, whose ions really pair."], "caution": "The crystal's structure or ground state is in some doubt; see the notes after the results.", "structure": {"cell": {"a": 7.265, "b": 8.862, "c": 7.495, "beta": 117.92}, "sites": [["Cd", "4e", 0, 0.3172, 0.25], ["Ga", "4e", 0, 0.6705, 0.25], ["W", "4a", 0, 0, 0], ["O", "4e", 0, 0.0693, 0.25], ["O", "8f", 0.0419, 0.2222, 0.5647], ["O", "8f", 0.2043, 0.4751, 0.8763]], "relaxed_in": "r²SCAN+U (U = 3 eV on W)", "starting_structure": "a calculated one from the Alexandria database"}, "values": {"curie_temperature_K": 19, "mean_field_temperature_K": 43, "curie_weiss_temperature_K": 43, "model_keeps_the_order": true, "magnon_bandwidth_meV": 45, "spin_wave_stiffness_meV_Å2": 40, "exchange_stiffness_pJ_per_m": 0.15, "mean_spins_with_what_they_induce_μB": {"W": 1.0}, "chief_couplings": [{"pair": "W–W", "distance_Å": 3.75, "neighbours": 2, "J_meV": 4.98}, {"pair": "W–W", "distance_Å": 5.73, "neighbours": 2, "J_meV": 0.6}, {"pair": "W–W", "distance_Å": 5.84, "neighbours": 4, "J_meV": 0.1}, {"pair": "W–W", "distance_Å": 7.5, "neighbours": 2, "J_meV": -0.23}]}, "ground_state": {"method": "r²SCAN+U", "program": "dft", "energy_above_hull_meV_per_atom": 69, "magnetic_order": "ferromagnetic"}, "notes_on_the_results": {"notes": ["They are fitted to E = −Σ J e·e over pairs of unit vectors, so a positive J favours parallel spins. There are 7 couplings, out to 7.5 Å, which take in those of longer bonds. Of the couplings, 3 are too small to tell from none, and taken as none. The fit misses the energies by 0.04 meV per spin, where those energies span 11 meV per spin.", "All of one atom's couplings add up to: W +11.1 meV.", "In the model this order is stable against every small turn, so no spiral, canting or other order lies lower.", "The magnons are from linear spin-wave theory without anisotropy. Their stiffness is the geometric mean of three principal values that run from 16 to 120 meV Å².", "The remaining notes are on the crystal's structure and ground state.", "The lowest calculated mixture of competing phases rests on the fitted energy of W, with which that metal's compounds are usually off by 0.1 eV for each of its atoms, and seldom by over 0.3. Alloys and other metal-rich compounds of W are left out in r²SCAN+U, and one of them might lower the mixture."]}, "run_times": {"this_property": ["r²SCAN+U single point, 15 runs (spin-polarised): from 10 s to 32 s (both of those: 32 atoms, 24 k-points) on 16 vCPUs, summing to 4.5 min.", "r²SCAN+U single point (16 atoms, 45 k-points, spin-polarised): 21 s on 4 vCPUs (Intel Xeon).", "UppASD, classical Heisenberg Monte Carlo temperature scan with the model's ground state and spin waves (2 spins and 10 couplings per cell, supercells of some thousands of spins): 21 s on 16 vCPUs (AMD EPYC).", "Together these used 78 vCPU-minutes."]}}